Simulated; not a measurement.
{"reaction": "Zn(dmae)2 → Zn(dmae) + dmae", "what": "Loss of dmae from bis(2-dimethylaminoethoxo)zinc as a radical, in the gas", "ligands": {"dmae": "2-dimethylaminoethoxo"}, "about": "Each species is calculated as one uncharged molecule in vacuum, in its lowest form found, whatever its form in a real solid, liquid or vapour. Molecules are chosen to fill series, and some have never been made.", "series": ["Loss of dmae from M(dmae)2 as a radical, in the gas", "Loss of X from ZnX2 as a radical, in the gas", "Loss of dmae from Zn(dmae)Z as a radical, in the gas"], "method": {"program": "The DFT code, in Gaussian basis sets, with all electrons and scalar relativity (X2C).", "structures": "Shapes, conformers and spins were searched with the learned potential OrbMol-v2. The lowest few of each spin were then relaxed in PBE0-D3(BJ), which also gave the harmonic vibrations. That used x2c-TZVPPall on C and H, and the energies' basis on other atoms.", "energies": "Single points on those structures, each with a search for lower electronic states, in x2c-TZVPPall (quadruple zeta from K on) with added diffuse functions, and with no counterpoise correction. Open shells are unrestricted, and so is a singlet where that lowers it. Each species has the spin that is lowest in ωB97M-V, which is the main method. ωB97M(2) is a double hybrid.", "CCSD(T)": "On restricted Hartree–Fock orbitals, in x2c-TZVPPall, plus MP2's change on going to x2c-QZVPPall with added diffuse functions. Hf to Hg instead have cc-pwCVTZ-PP and cc-pwCVQZ-PP, with core potentials. The valence is correlated, with any shells just under it, and the rest is frozen. It isn't extrapolated to a complete basis.", "thermal_terms": "An ideal gas at 1 bar, of rigid rotors with PBE0-D3(BJ)'s unscaled harmonic vibrations. The entropy of modes under about 100 cm⁻¹ is damped by Grimme's formula. Only one conformer counts, so entropies and free energies of floppy molecules are rough. All the methods share these terms, and the spin–orbit shift.", "charges_and_bond_orders": "Intrinsic charges and spin populations come from the DFT code's own form of intrinsic atomic orbitals, and bond orders are Wiberg–Mayer indices in similar orbitals.", "spin_orbit_coupling": "Only degenerate radicals' first-order lowering is counted, from their PBE0 orbitals, or for a free atom from the DFT code's built-in PBE atom."}, "check_against_measurements": "This reaction counts as unchecked, as the check had too few cases like it. On 36 measured main-group bond enthalpies (nearly all to H, halogens or alkyls, and none of them to Ga or In), ωB97M-V is off by a mean of 10 kJ/mol (3.1%), and passes the marks that were set beforehand.", "check_of_the_search": "Of 139 random reactions that were searched again, with 2.5 times the effort and other random starts, 0 of 263 species and 2 of 32 saddles came out over 4 kJ/mol lower. The largest fall in a barrier was 41 kJ/mol (13%). The reaction enthalpies moved by a mean of 0.1 kJ/mol (0.04%). That leaves out 1 whose repeat hadn't ended.", "doubts": ["Some of these results are doubtful; see the notes after them."], "products_less_reactants": {"enthalpy_at_298_K_kJ_per_mol": {"ωB97M-V": 412.9, "PBE0-D3(BJ)": 382.5, "r²SCAN-D4": 369.9, "ωB97M(2)": 420.1, "CCSD(T)": 443.1}, "agreement": "The 5 values agree on its sign. They span 73 kJ/mol, or 18% of ωB97M-V's.", "its_parts_kJ_per_mol": {"ωB97M-V electronic energy": 424.3, "spin–orbit shift": 0.0, "PBE0-D3(BJ) zero-point energy": -12.4, "heating to 298 K": 1.0}, "PBE0-D3(BJ)_entropy_at_298_K_J_per_mol_K": 222, "ωB97M-V_Gibbs_energy_at_1_bar_kJ_per_mol": {"298 K": 347, "500 K": 299, "700 K": 253}, "D3(BJ)_dispersion's_part_of_PBE0's_value_kJ_per_mol": 22.0}, "the_broken_bond_in_PBE0-D3(BJ)": {"ligand": "dmae", "binds": "by 2 of its 2 possible donor atoms", "distances_Å": {"Zn–O": 1.863, "Zn–N": 2.182}, "sum_of_those_bonds'_orders": 0.48, "ligand's_intrinsic_charge_e": -0.72, "ligand's_Bader_charge_e": -0.62, "electronic_energy_to_part_the_unrelaxed_fragments_kJ_per_mol": 428, "their_relaxation_afterwards_kJ_per_mol": {"the rest": -2, "the ligand": -32}}, "ceilings_on_the_rate": {"method": "A rough ceiling, as no path was searched: the equilibrium constant, times the rate at which the two products would rejoin if every collision of hard spheres 5 Å across did so, and at most kT/h. A barrier to rejoining, a change of spin or the need to line up makes the real rate lower, perhaps by powers of ten. It's the forward rate alone, in the high-pressure limit, so a small molecule at a reactor's pressure can be far slower, and a surface far faster. The rates aren't checked against measurements, and an error of 10 kJ/mol changes one 8-fold at 300 °C. The methods share their entropies, whose error can be tenfold too, and isn't in the spread.", "200 °C": {"log10_of_the_rate_per_s": {"ωB97M-V": -24.0, "PBE0-D3(BJ)": -20.7, "r²SCAN-D4": -19.3, "ωB97M(2)": -24.8, "CCSD(T)": -27.4}, "spread_across_methods_in_powers_of_ten": 8.1, "in_ωB97M-V": {"set_by": "the products' parting", "ΔH_kJ_per_mol": 411, "log10_of_the_prefactor_of_exp(−ΔH/RT)_per_s": 21.4}}, "300 °C": {"log10_of_the_rate_per_s": {"ωB97M-V": -16.1, "PBE0-D3(BJ)": -13.3, "r²SCAN-D4": -12.1, "ωB97M(2)": -16.7, "CCSD(T)": -18.8}, "spread_across_methods_in_powers_of_ten": 6.7, "in_ωB97M-V": {"set_by": "the products' parting", "ΔH_kJ_per_mol": 410, "log10_of_the_prefactor_of_exp(−ΔH/RT)_per_s": 21.3}}, "400 °C": {"log10_of_the_rate_per_s": {"ωB97M-V": -10.5, "PBE0-D3(BJ)": -8.1, "r²SCAN-D4": -7.1, "ωB97M(2)": -11.0, "CCSD(T)": -12.8}, "spread_across_methods_in_powers_of_ten": 5.7, "in_ωB97M-V": {"set_by": "the products' parting", "ΔH_kJ_per_mol": 409, "log10_of_the_prefactor_of_exp(−ΔH/RT)_per_s": 21.3}}}, "species": [{"species": "Zn(dmae)2", "name": "bis(2-dimethylaminoethoxo)zinc", "formula": "C8H20N2O2Zn", "spin": "singlet", "starts_relaxed": {"by the learned potential": 32, "by DFT, until clearly higher": 2}, "in_PBE0-D3(BJ)": {"bonds_to_the_centre": [{"ligand": "dmae", "count": 2, "binds": "by 2 of its 2 possible donor atoms", "distances_Å": {"Zn–O": 1.863, "Zn–N": 2.182}, "sum_of_those_bonds'_orders": 0.48, "ligand's_intrinsic_charge_e": -0.72}], "angles_degrees": {"N–Zn–N": [123], "N–Zn–O": [87, 106], "O–Zn–O": [153]}, "centre's_charge_e": {"intrinsic": 1.45, "Bader": 1.24}, "dipole_moment_D": 4.04, "highest_filled_level_eV": -6.07, "orbital_gap_eV": 5.72, "zero_point_energy_kJ_per_mol": 759.1, "entropy_at_298_K_J_per_mol_K": 521, "strongest_harmonic_infrared_bands_[cm⁻¹,km/mol]": [[1151, 292], [2915, 230], [2978, 111], [2995, 220], [3002, 256]], "atoms_Å": "Zn 0.000 0.000 0.000; O 0.367 0.252 -1.810; C -0.765 0.167 -2.592; C -1.760 -0.862 -2.049; N -1.990 -0.646 -0.618; C -2.516 -1.823 0.050; C -2.852 0.503 -0.364; H -1.276 1.142 -2.691; H -0.513 -0.142 -3.618; H -1.319 -1.856 -2.156; H -2.707 -0.845 -2.608; H -1.861 -2.675 -0.132; H -2.564 -1.639 1.124; H -3.523 -2.080 -0.308; H -2.873 0.706 0.707; H -2.459 1.383 -0.871; H -3.874 0.319 -0.723; O -0.166 0.609 1.754; C 0.836 0.132 2.572; C 1.259 -1.288 2.189; N 1.519 -1.374 0.749; C 2.791 -0.764 0.380; C 1.453 -2.735 0.247; H 0.505 0.096 3.621; H 1.726 0.787 2.563; H 2.133 -1.621 2.769; H 0.429 -1.965 2.406; H 2.869 -0.725 -0.707; H 2.841 0.254 0.763; H 3.637 -1.334 0.789; H 1.546 -2.725 -0.840; H 2.253 -3.363 0.663; H 0.494 -3.181 0.514"}}, {"species": "Zn(dmae)", "name": "(2-dimethylaminoethoxo)zinc", "formula": "C4H10NOZn", "spin": "doublet", "⟨S²⟩_in_ωB97M-V": 0.752, "starts_relaxed": {"by the learned potential": 24, "by DFT, until clearly higher": 1}, "in_PBE0-D3(BJ)": {"bonds_to_the_centre": [{"ligand": "dmae", "count": 1, "binds": "by 2 of its 2 possible donor atoms", "distances_Å": {"Zn–O": 1.867, "Zn–N": 2.244}, "sum_of_those_bonds'_orders": 0.52, "ligand's_intrinsic_charge_e": -0.79}], "angles_degrees": {"N–Zn–O": [86]}, "centre's_charge_e": {"intrinsic": 0.79, "Bader": 0.59}, "centre's_intrinsic_spin_population": 0.77, "dipole_moment_D": 4.54, "highest_filled_level_eV": -4.99, "orbital_gap_eV": 2.96, "zero_point_energy_kJ_per_mol": 378.4, "entropy_at_298_K_J_per_mol_K": 388, "strongest_harmonic_infrared_bands_[cm⁻¹,km/mol]": [[518, 39], [1143, 105], [2930, 90], [2997, 114], [3005, 107]], "atoms_Å": "Zn 0.000 0.000 0.000; O -1.008 1.064 -1.156; C -1.000 2.407 -0.834; C 0.274 2.822 -0.099; N 0.559 1.919 1.020; C -0.365 2.122 2.128; C 1.935 2.034 1.474; H -1.057 3.026 -1.741; H -1.878 2.686 -0.225; H 0.210 3.863 0.250; H 1.115 2.746 -0.793; H -0.266 3.132 2.548; H -1.392 1.987 1.788; H -0.161 1.394 2.913; H 2.126 1.302 2.259; H 2.147 3.037 1.869; H 2.614 1.836 0.644"}}, {"species": "dmae", "name": "2-dimethylaminoethoxyl radical", "formula": "C4H10NO", "smiles": "CN(C)CC[O]", "spin": "doublet", "⟨S²⟩_in_ωB97M-V": 0.758}], "notes_on_the_results": {"doubts": ["ωB97M-V's reaction energy is 30 kJ/mol below CCSD(T)'s 455 (both electronic), so the main value is unsure."]}, "run_times": ["search over shapes, conformers and spins, with the learned potential OrbMol-v2, 3 runs (16 to 33 atoms): 48 to 255 s each on 4 vCPUs (AMD EPYC).", "PBE0-D3(BJ) relaxations and vibrations, in the DFT code (33 atoms): 594 s on 16 vCPUs (AMD EPYC).", "single points in four functionals, with PBE0's charges and bond orders, in the DFT code (33 atoms): 205 s on 16 vCPUs (AMD EPYC).", "PBE0-D3(BJ) relaxations and vibrations, in the DFT code (17 atoms): 172 s on 8 vCPUs (AMD EPYC).", "single points in four functionals, with PBE0's charges and bond orders, in the DFT code (17 atoms): 90 s on 8 vCPUs (AMD EPYC).", "PBE0-D3(BJ) relaxations and vibrations, in the DFT code (16 atoms): 90 s on 4 vCPUs (AMD EPYC).", "single points in four functionals, with PBE0's charges and bond orders, in the DFT code (16 atoms): 119 s on 4 vCPUs (AMD EPYC).", "CCSD(T) in a triple-zeta basis, and MP2 in a quadruple-zeta one, in the DFT code (33 atoms): 61 s on one H200.", "CCSD(T) in a triple-zeta basis, and MP2 in a quadruple-zeta one, in the DFT code, in which at least one calculation stopped for want of memory (17 atoms): 86 s on 16 vCPUs (Intel Xeon).", "CCSD(T) in a triple-zeta basis, and MP2 in a quadruple-zeta one, in the DFT code (17 atoms): 1,202 s on 32 vCPUs (AMD EPYC).", "CCSD(T) in a triple-zeta basis, and MP2 in a quadruple-zeta one, in the DFT code (16 atoms): 837 s on 16 vCPUs (AMD EPYC).", "PBE0-D3(BJ) single points of the two unrelaxed fragments, in the DFT code (16 atoms): 17 s on 8 vCPUs (AMD EPYC)."]}